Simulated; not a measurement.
{"formula": "MnNi6As", "space_group": "P4/mmm", "property": "magnetocrystalline anisotropy and orbital moments", "method": {"name": "r²SCAN with spin–orbit coupling, in the projected form, by second variation, summed by tetrahedra", "program": "dft", "known_error": "On 20 ferromagnetic metals in our tests, given their measured structures and orders, it had the measured easy direction for 16 and the anisotropy constant within a factor of two for 10, but another order can reverse its sign. r²SCAN has no unique form for spins that can tilt. On 60 random magnets with small cells, in the DFT code but with smearing, older PAW data and coarser k-meshes, the spin–orbit part in its multicollinear form, which we trust less, differed from the projected form's by a median of 21%, and had the other sign for 6. In the projected form, second variation came within 10% of self-consistent runs for 56 of the 58 of those that had both."}, "notes": ["The anisotropy is for 0 K, and includes the dipolar energy. We haven't tested the orbital moments against measurements.", "An element's sites are numbered as they come in the structure.", "The remaining notes are on the crystal's structure and ground state.", "r²SCAN can give a metal moments that are too large, or that the real one lacks, and can choose the wrong order."], "structure": {"cell": {"a": 5.025, "c": 3.555}, "sites": [["Mn", "1a", 0, 0, 0], ["Ni", "2f", 0, 0.5, 0], ["Ni", "4k", 0.2493, 0.2493, 0.5], ["As", "1c", 0.5, 0.5, 0]], "relaxed_in": "r²SCAN", "starting_structure": "a calculated one from the Alexandria database"}, "values": {"anisotropy_constant_MJ_per_m3": -0.23, "anisotropy_energy_meV_per_magnetic_atom": -0.018, "easy_plane_at_right_angles_to": "c", "direction_is_clear_of_the_k_point_error": true, "field_that_turns_it_out_of_the_plane_T": 0.62, "spin_magnetisation_T": 0.91, "orbital_moments_μB": {"spins along c": {"Mn": 0.016, "Ni1": 0.023, "Ni2": 0.036}, "spins along a": {"Mn": 0.016, "Ni1": 0.033, "Ni2": 0.031}}}, "ground_state": {"method": "r²SCAN", "program": "dft", "energy_above_hull_meV_per_atom": 32, "magnetic_order": "ferromagnetic"}, "notes_on_the_results": {"notes": ["Spin–orbit coupling is added to the collinear state by second variation. In r²SCAN the spin moments within atomic spheres are Mn 3.57, Ni1 0.60, Ni2 0.63, As 0.04 μB. The magnetic atoms are taken to be those of Mn, Ni1 and Ni2.", "The spins lie in the plane at right angles to c. Along c they cost 0.0180 meV per magnetic atom more, so K = −0.225 MJ/m³, to within about 0.044 from the k-points and how they are summed.", "In meV per magnetic atom, the energy along a less that along c is made of −0.0204 from spin–orbit coupling in second variation with smearing, −0.0018 from removing the smearing and +0.0042 from the dipolar fields between the atoms (without a sample's shape). Half the change in each element's spin–orbit energy is Mn +0.0017, Ni −0.0307, As +0.0089. That splits what two elements cause together equally between them, and would add up to the first part if second order were exact.", "Orbital moments are means over a site's atoms, projected on orthogonalised (Löwdin) atomic orbitals, in second variation, and positive where parallel to the atom's spin.", "As a magnet it has no easy axis, and so no magnetic hardness.", "The dipolar part is summed over the spin density of the run without spin–orbit coupling. It leaves out each atom's field on itself, taking an atom to be all the points that lie nearest to it. With touching spheres as the atoms, it would be +0.0041 meV per magnetic atom, in place of +0.0042.", "In its projected form, r²SCAN sees the spin density only along the direction that is being tested, so a tilt of the spins away from that direction has no exchange field.", "The finest k-mesh has 3,456 points. The directions' energies are summed on it by tetrahedra, which have no smearing but converge more slowly with the k-mesh. The density, the spin and orbital moments and the elements' shares have a Gaussian smearing of 0.1 eV. The PAW data and the cutoff, of 528 eV, are the defaults of the DFT code."]}, "run_times": {"this_property": ["r²SCAN single point (8 atoms, 432 k-points, spin-polarised): 34 s on 4 vCPUs (Intel Xeon).", "NumPy and SciPy, dipolar sum over the spin density: 5 s on 4 vCPUs (Intel Xeon).", "r²SCAN single point with force-theorem magnetic anisotropy, continued from the converged state (8 atoms, 432 k-points, 3,456-point k-mesh for the non-self-consistent bands, spin-polarised): 4.4 min on 4 vCPUs (Intel Xeon).", "Together these used 20 vCPU-minutes."]}}